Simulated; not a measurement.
{"formula": "NiTcO5", "space_group": "C2/c", "property": "band gap", "method": {"name": "HSE06, without phonons or spin–orbit coupling", "program": "dft", "known_error": "In our tests on 44 magnetic insulators of 3d metals, HSE06 missed the measured gap, mostly an edge of absorption, by 0.7 eV on average, and was usually too wide."}, "notes": ["Whether the gap is direct is judged in the zone of the magnetic cell, which is twice as large as the crystal's primitive cell and folds its bands.", "The remaining notes are on the crystal's structure and ground state.", "r²SCAN+U can choose the wrong magnetic order, or give one to a crystal that really has none."], "structure": {"cell": {"a": 6.93, "b": 9.024, "c": 7.183, "beta": 111.94}, "sites": [["Ni", "4a", 0, 0, 0], ["Tc", "4e", 0, 0.3261, 0.25], ["O", "4e", 0, 0.9296, 0.25], ["O", "8f", 0.1032, 0.2133, 0.1204], ["O", "8f", 0.1929, 0.4342, 0.4168]], "relaxed_in": "r²SCAN+U (U = 2.4 eV on Ni)", "starting_structure": "a calculated one from the Alexandria database"}, "values": {"band_gap_eV": 2.25, "gap_type": "indirect, but nearly direct", "least_direct_gap_eV": 2.27, "sizes_of_the_largest_moments_within_atomic_spheres_μB": {"Ni": 1.74, "O": 0.83}}, "ground_state": {"method": "r²SCAN+U", "program": "dft", "energy_above_hull_meV_per_atom": 175, "band_gap_eV": 0.87, "magnetic_order": "antiferromagnetic"}, "run_times": {"this_property": ["HSE06 single point with band energies (28 atoms, 20 k-points, bands at 6 k-points, spin-polarised): 87 s on 16 vCPUs (Intel Xeon)."]}}